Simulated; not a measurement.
{"formula": "Li3Ag(NO3)4", "space_group": "R32", "property": "effective masses", "method": {"name": "r²SCAN without spin–orbit coupling or phonons, as the bare bands' conductivity masses, averaged over each edge's carriers at 300 K", "program": "The DFT code and BoltzTraP2 26.3.1", "known_error": "We have no test on bands as narrow as its holes', whose masses depend strongly on the functional, and whose real carriers often hop as small polarons, while in our tests the electrons' masses of 12 semiconductors were 8% off HSE06's."}, "notes": ["A carrier's mass is the harmonic mean over directions.", "The distance to the next band is the least at one k-point, among the states within 0.1 eV of the edge.", "Coordinates of k are in the reciprocal axes of the conventional cell.", "The remaining notes are on the crystal's structure and ground state.", "r²SCAN puts Cu's and Ag's filled d levels too high, so such a compound's gap is typically 0.8 to 1.5 eV too narrow, and can close."], "structure": {"cell": {"a": 9.645, "c": 7.784}, "sites": [["Li", "9d", 0.5349, 0, 0], ["Ag", "3a", 0, 0, 0], ["N", "3b", 0, 0, 0.5], ["N", "9e", 0.4622, 0, 0.5], ["O", "9e", 0.5917, 0, 0.5], ["O", "9e", 0.8703, 0, 0.5], ["O", "18f", -0.0003, 0.2046, 0.8146]], "relaxed_in": "r²SCAN", "starting_structure": "a calculated one from the Alexandria database"}, "values": {"electron_mass_mₑ": 2.7, "electron_masses_by_direction_mₑ": {"in the ab plane": 2.0, "along c": 8.0}, "electron_density_of_states_mass_mₑ": 3.3, "effective_density_of_conduction_states_at_300_K_per_cm3": 1.5e+20, "conduction_bottom_at": "zone-boundary point k = (0, 1, 0.5)", "distance_to_the_next_conduction_band_eV": 0.63, "hole_mass_mₑ": 11, "hole_masses_by_direction_mₑ": {"in the ab plane": 11, "along c": 10}, "hole_density_of_states_mass_mₑ": 13, "effective_density_of_valence_states_at_300_K_per_cm3": 1.1e+21, "valence_top_at": "near k = (0, 1, 0.09)", "distance_to_the_next_valence_band_eV": 0.0}, "ground_state": {"method": "r²SCAN", "program": "dft", "energy_above_hull_meV_per_atom": 10, "magnetic_order": "none"}, "run_times": {"this_property": ["r²SCAN single point with band energies, 3 runs (20 atoms, 54 k-points): from 6 s (bands at 3 k-points) to 14 s (bands at 44 k-points) on 4 vCPUs (AMD EPYC), summing to 27 s.", "r²SCAN single point with band energies, 3 runs (20 atoms, 54 k-points): from 18 s (bands at 187 k-points) to 37 s (bands at 320 k-points) on 16 vCPUs (Intel Xeon), summing to 79 s.", "BoltzTraP2, band interpolation and Boltzmann transport (20 atoms, 4 bands, 202 irreducible k-points): 4 s on 4 vCPUs (AMD EPYC).", "Together these used 23 vCPU-minutes."]}}